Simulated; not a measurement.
{"material": "amorphous Si₀.₅Sm₀.₅O₁.₂₇N₀.₃₂ on Si₃Ge", "family": "amorphous insulators on silicon, germanium and other cubic channels", "design": {"channel": "Si3Ge", "host": "Si", "guest": "Sm", "share": 0.5, "nitrogen": 0.2}, "what": "one periodic stack of amorphous Si₀.₅Sm₀.₅O₁.₂₇N₀.₃₂ and Si₃Ge(001), with two interfaces", "formula": "Sm24Ge24N18O73Si88", "method": "A stack is periodic, with two abrupt interfaces on Si₃Ge(001), and has no native oxide, interlayer, hydrogen or fixed charge. The insulator has just enough extra anions to take the electrons of the faces' cut bonds. The channel is an unstrained, ordered cell of eight atoms, and not a random alloy. The insulator was melted and quenched between the faces by the learned potential PET-MAD, with every mass set to 25 u, under restraints that keep the channel whole, its back bonds free of anions, the anions apart and the film unpolarised. Then r²SCAN relaxed it for up to about eight steps at one k-point, with the channel's inner planes held, and lined up the two sides by the potentials at their atoms. The insulator's edges are medians over 6 cells of the glass alone, which PET-MAD quenched and r²SCAN relaxed. They are from PBE0 with 1/ε∞ of exact exchange, in one snapshot of PET-MAD's zero-point and 300 K vibrations. The channel's edges are HSE06's at r²SCAN's lattice, with the valence edge raised as spin–orbit coupling raises r²SCAN's. The code is our DFT code, but for the channel's lattice and spin–orbit shift and the glass's ε∞, which are VASP's.", "check_against_measurements": {"summary": "This method failed its check, against internal photoemission from one group on 12 channels and photoemission from seven groups on silicon. Between channels, a change in the insulator's conduction edge over the channel's valence edge was 0.68 eV off (root mean square), where 0.5 was allowed and predicting no change gives 0.70. A change of insulator was 0.69 eV off for electrons, against 0.64, and 0.87 for holes, against 0.92. Without silica, both were about twice as far off as predicting no change. Against internal photoemission, the conduction edges of insulators other than silica lay 0.5 eV too low on silicon, on average, and 0.5 eV too high on germanium. Barriers for holes were 0.7 eV too high on average, and Al₂O₃'s and HfO₂'s on silicon 0.9 to 2.3 eV too high. Nine of the alloy channels weren't compared, SiGe among them. The channel's gap, which the barrier for electrons subtracts, is unchecked, as are the density, the permittivity and the bonds.", "properties": {}}, "known_limit": "Where our DFT code holds a lanthanide's 4f shell in the core, it uses pslibrary's PAW files with an added f projector. That projector was set by agreement with VASP, so a repeat in VASP isn't wholly independent.", "caveats": ["The potential feels no long-range field, and it sets where the ions near the interface end up, and so the interface's dipole. Melting eight pairs again in r²SCAN moved their mean barriers by up to 0.7 eV, and the standard errors leave that out.", "A stack has a gap if r²SCAN gives it over 0.3 eV at its one k-point. The others are averaged in, and the mean is unsound if they are the majority.", "The learned potential treated Sm as Y. DFT has Sm with its 4f shell in the core, so the edges leave out any 4f levels.", "By our own rule, a cell is partly crystallised if its cations' strongest Bragg peak is over half a perfect crystal's. Glassy ones have 0.15 to 0.4 of it, and some lie between.", "The hybrid's gaps of these glasses can miss those of real films by about 2 eV either way. Silica's is 9.9 eV against a measured 8.9 (Afanas'ev and Stesmans, 2000)."], "against_photoemission": "This very pair wasn't compared. In the check's Si₀.₅₇Hf₀.₄₃O₁.₂₆N₀.₄₉ on Si, the insulator's conduction edge over the channel's valence edge is 0.38 eV above one group's measured value, and the barrier for holes is 0.60 eV above one group's measured value. Nitrogen moves the valence edge, and this design may miss by another amount.", "this_stack": {"electron_barrier_ev": 2.332, "hole_barrier_ev": 2.186, "r2scan_gap_at_one_k_point_ev": 0.246}, "mean_of_all_stacks": {"electron_barrier_ev": 2.366, "hole_barrier_ev": 2.153, "percent_with_a_gap": 50.0}, "partly_crystallised": false, "strongest_bragg_peak_of_the_cations": 0.236, "mean_atom_of_the_channel_faces": {"bonds_to_insulator_anions": 1.875, "bonds_to_insulator_cations": 0.0, "bonds_along_the_face": 0.125, "share_with_under_four_bonds": 0.0}, "largest_force_left_ev_angstrom": 0.178, "quench_ps": 13.8, "structure_from_learned_potential": {"lattice_angstrom": [[10.99, 0.0, 0.0], [0.0, 10.99, 0.0], [0.0, 0.0, 31.931]], "sites_fractional": [["Si", 0.9711, 0.9932, 0.4331], ["Si", 0.2946, 0.3078, 0.4266], ["Si", 0.0311, 0.5237, 0.4335], ["Si", 0.2404, 0.728, 0.4306], ["Si", 0.5309, 0.0267, 0.4256], ["Si", 0.7408, 0.2331, 0.4299], ["Si", 0.4534, 0.473, 0.4296], ["Si", 0.7646, 0.7834, 0.4332], ["Ge", 0.1283, 0.383, 0.386], ["Si", 0.3785, 0.1372, 0.3892], ["Ge", 0.1221, 0.8776, 0.3928], ["Si", 0.373, 0.6237, 0.3844], ["Ge", 0.6216, 0.3795, 0.3911], ["Si", 0.878, 0.1294, 0.3851], ["Ge", 0.6282, 0.8759, 0.3844], ["Si", 0.8794, 0.6334, 0.3932], ["Si", 0.0039, 0.2526, 0.3441], ["Ge", 0.2505, 0.0036, 0.3473], ["Si", 0.0007, 0.7521, 0.3463], ["Ge", 0.2516, 0.5031, 0.3407], ["Si", 0.5033, 0.2535, 0.3444], ["Ge", 0.7537, 0.0045, 0.342], ["Si", 0.5001, 0.7494, 0.3438], ["Ge", 0.7535, 0.5061, 0.3476], ["Si", 0.1236, 0.1264, 0.3012], ["Si", 0.3764, 0.3736, 0.3012], ["Si", 0.1236, 0.6264, 0.3012], ["Si", 0.3764, 0.8736, 0.3012], ["Si", 0.6236, 0.1264, 0.3012], ["Si", 0.8764, 0.3736, 0.3012], ["Si", 0.6236, 0.6264, 0.3012], ["Si", 0.8764, 0.8736, 0.3012], ["Si", 0.9986, 0.0014, 0.2591], ["Si", 0.2514, 0.2486, 0.2591], ["Si", 0.9986, 0.5014, 0.2591], ["Si", 0.2514, 0.7486, 0.2591], ["Si", 0.4986, 0.0014, 0.2591], ["Si", 0.7514, 0.2486, 0.2591], ["Si", 0.4986, 0.5014, 0.2591], ["Si", 0.7514, 0.7486, 0.2591], ["Ge", 0.1236, 0.3736, 0.2161], ["Si", 0.3764, 0.1264, 0.2161], ["Ge", 0.1236, 0.8736, 0.2161], ["Si", 0.3764, 0.6264, 0.2161], ["Ge", 0.6236, 0.3736, 0.2161], ["Si", 0.8764, 0.1264, 0.2161], ["Ge", 0.6236, 0.8736, 0.2161], ["Si", 0.8764, 0.6264, 0.2161], ["Si", 0.9986, 0.2486, 0.1721], ["Ge", 0.2514, 0.0014, 0.1721], ["Si", 0.9986, 0.7486, 0.1721], ["Ge", 0.2514, 0.5014, 0.1721], ["Si", 0.4986, 0.2486, 0.1721], ["Ge", 0.7514, 0.0014, 0.1721], ["Si", 0.4986, 0.7486, 0.1721], ["Ge", 0.7514, 0.5014, 0.1721], ["Si", 0.1236, 0.1264, 0.1291], ["Si", 0.3764, 0.3736, 0.1291], ["Si", 0.1236, 0.6264, 0.1291], ["Si", 0.3764, 0.8736, 0.1291], ["Si", 0.6236, 0.1264, 0.1291], ["Si", 0.8764, 0.3736, 0.1291], ["Si", 0.6236, 0.6264, 0.1291], ["Si", 0.8764, 0.8736, 0.1291], ["Si", 0.0025, 0.0005, 0.084], ["Si", 0.2496, 0.2468, 0.0849], ["Si", 0.0022, 0.4979, 0.0883], ["Si", 0.2491, 0.7504, 0.0863], ["Si", 0.5017, 0.0071, 0.0862], ["Si", 0.7476, 0.2447, 0.0832], ["Si", 0.4989, 0.5017, 0.087], ["Si", 0.7546, 0.7471, 0.0878], ["Ge", 0.1128, 0.3684, 0.0425], ["Si", 0.3815, 0.1313, 0.0404], ["Ge", 0.1257, 0.8688, 0.0387], ["Si", 0.3838, 0.6343, 0.045], ["Ge", 0.6122, 0.3757, 0.0402], ["Si", 0.8777, 0.1197, 0.0386], ["Ge", 0.6296, 0.8736, 0.0466], ["Si", 0.8881, 0.6287, 0.0465], ["Si", 0.9662, 0.2716, 0.9958], ["Ge", 0.3037, 0.9566, 0.0003], ["Si", 0.9997, 0.7385, 0.9956], ["Ge", 0.2433, 0.5137, 0.0055], ["Si", 0.4586, 0.2916, 0.9945], ["Ge", 0.7768, 0.9547, 0.9955], ["Si", 0.5155, 0.7509, 0.0014], ["Ge", 0.7655, 0.5009, 0.0023], ["O", 0.0349, 0.9533, 0.7464], ["Si", 0.8843, 0.1937, 0.6751], ["O", 0.1306, 0.0873, 0.6213], ["Si", 0.0358, 0.7624, 0.6186], ["N", 0.4253, 0.2285, 0.6949], ["Si", 0.1802, 0.9735, 0.9143], ["O", 0.6707, 0.1234, 0.7422], ["Sm", 0.7142, 0.2819, 0.5382], ["O", 0.6605, 0.6523, 0.7496], ["O", 0.1908, 0.0801, 0.8795], ["O", 0.7644, 0.4502, 0.6143], ["Si", 0.7861, 0.1566, 0.8581], ["Sm", 0.372, 0.8981, 0.6197], ["O", 0.5978, 0.1385, 0.5259], ["Si", 0.4803, 0.4841, 0.5255], ["Sm", 0.6634, 0.3997, 0.8686], ["Si", 0.4197, 0.9534, 0.7808], ["O", 0.1911, 0.1159, 0.7047], ["N", 0.3592, 0.4023, 0.9734], ["Sm", 0.0876, 0.9544, 0.6758], ["O", 0.7135, 0.2134, 0.902], ["O", 0.4329, 0.7016, 0.6503], ["Sm", 0.1308, 0.3257, 0.686], ["O", 0.1351, 0.6274, 0.4434], ["Sm", 0.9624, 0.4495, 0.6055], ["Sm", 0.2339, 0.6281, 0.6695], ["O", 0.8086, 0.4935, 0.7774], ["Sm", 0.5917, 0.5972, 0.608], ["Si", 0.63, 0.9188, 0.5795], ["O", 0.2344, 0.8491, 0.8918], ["O", 0.4186, 0.8492, 0.9801], ["O", 0.3704, 0.9472, 0.8313], ["Si", 0.4908, 0.0438, 0.518], ["O", 0.7549, 0.4387, 0.6951], ["N", 0.5027, 0.9178, 0.5494], ["O", 0.9373, 0.7284, 0.759], ["O", 0.1598, 0.2358, 0.8248], ["O", 0.7008, 0.6901, 0.6655], ["O", 0.0288, 0.2137, 0.956], ["N", 0.1168, 0.6429, 0.9721], ["Si", 0.7445, 0.7188, 0.945], ["N", 0.6241, 0.6766, 0.9745], ["Sm", 0.8373, 0.6164, 0.7103], ["N", 0.542, 0.3953, 0.6406], ["O", 0.8104, 0.9374, 0.7734], ["O", 0.5941, 0.413, 0.7609], ["O", 0.2684, 0.0199, 0.9513], ["Sm", 0.0768, 0.2542, 0.8932], ["Si", 0.1214, 0.589, 0.9223], ["Si", 0.2994, 0.2513, 0.52], ["O", 0.3526, 0.367, 0.8155], ["O", 0.3553, 0.0822, 0.596], ["Sm", 0.7668, 0.3017, 0.7532], ["O", 0.5742, 0.9538, 0.7914], ["Si", 0.3399, 0.1066, 0.7131], ["O", 0.2836, 0.3019, 0.8983], ["Sm", 0.0503, 0.652, 0.8154], ["O", 0.9286, 0.1813, 0.8566], ["Si", 0.6818, 0.9835, 0.7562], ["O", 0.0112, 0.6392, 0.5927], ["O", 0.4445, 0.7512, 0.8648], ["N", 0.7365, 0.2251, 0.6598], ["Sm", 0.7892, 0.8569, 0.6405], ["O", 0.6777, 0.745, 0.4704], ["O", 0.3933, 0.5855, 0.7677], ["O", 0.5005, 0.9689, 0.4715], ["O", 0.0127, 0.0769, 0.4713], ["Sm", 0.944, 0.0896, 0.5918], ["O", 0.9863, 0.8547, 0.8228], ["O", 0.5186, 0.0762, 0.8914], ["O", 0.3892, 0.365, 0.5312], ["O", 0.8195, 0.5784, 0.9435], ["Si", 0.3169, 0.8169, 0.852], ["O", 0.6042, 0.5471, 0.826], ["N", 0.4789, 0.5361, 0.4759], ["O", 0.3697, 0.1252, 0.5091], ["Si", 0.6941, 0.3744, 0.6532], ["O", 0.6829, 0.0205, 0.9516], ["Sm", 0.3459, 0.1621, 0.8504], ["N", 0.1806, 0.2287, 0.5527], ["O", 0.6131, 0.4463, 0.5438], ["O", 0.0433, 0.9499, 0.9267], ["Si", 0.9168, 0.5389, 0.9049], ["O", 0.582, 0.9447, 0.6291], ["Si", 0.3058, 0.7098, 0.7666], ["Sm", 0.5402, 0.7488, 0.7065], ["Si", 0.6103, 0.1289, 0.9275], ["Si", 0.6648, 0.5337, 0.7795], ["O", 0.4566, 0.6099, 0.5534], ["Si", 0.2382, 0.1683, 0.5986], ["Sm", 0.5963, 0.8934, 0.868], ["O", 0.7181, 0.2473, 0.8242], ["O", 0.1366, 0.4777, 0.8252], ["Sm", 0.4955, 0.7486, 0.4989], ["N", 0.8645, 0.8108, 0.9701], ["O", 0.2833, 0.2892, 0.6287], ["O", 0.5342, 0.2262, 0.9557], ["O", 0.8614, 0.3722, 0.985], ["N", 0.1915, 0.3394, 0.7518], ["N", 0.9435, 0.2283, 0.7228], ["N", 0.0122, 0.6578, 0.8893], ["Si", 0.3485, 0.4172, 0.9203], ["O", 0.9007, 0.0454, 0.6614], ["O", 0.0708, 0.498, 0.6615], ["Sm", 0.4013, 0.3865, 0.7463], ["O", 0.9679, 0.8854, 0.6004], ["O", 0.7542, 0.0025, 0.5801], ["O", 0.8423, 0.4635, 0.8717], ["O", 0.972, 0.2648, 0.64], ["O", 0.9533, 0.7589, 0.6652], ["O", 0.8, 0.2693, 0.4744], ["O", 0.3293, 0.4475, 0.6816], ["Sm", 0.4009, 0.5642, 0.84], ["Sm", 0.0201, 0.2603, 0.498], ["N", 0.1798, 0.803, 0.6349], ["N", 0.2486, 0.7218, 0.8173], ["Sm", 0.5843, 0.0944, 0.6764], ["O", 0.6772, 0.7765, 0.5848], ["O", 0.2612, 0.5432, 0.9088], ["O", 0.7623, 0.0113, 0.8593], ["O", 0.6548, 0.9168, 0.7108], ["O", 0.8677, 0.8888, 0.4444], ["O", 0.232, 0.2839, 0.4739], ["O", 0.4742, 0.4453, 0.8942], ["O", 0.3886, 0.9941, 0.683], ["O", 0.9086, 0.2664, 0.5554], ["O", 0.0376, 0.4565, 0.921], ["Sm", 0.9092, 0.8706, 0.8876], ["Si", 0.2021, 0.3646, 0.8031], ["Sm", 0.0888, 0.1465, 0.7658], ["N", 0.3618, 0.089, 0.766], ["Si", 0.9428, 0.8695, 0.7743], ["O", 0.1991, 0.6833, 0.7329], ["O", 0.3226, 0.7757, 0.4677], ["N", 0.7298, 0.775, 0.897], ["Si", 0.4063, 0.3384, 0.6568], ["N", 0.3972, 0.8266, 0.7536], ["O", 0.9988, 0.4436, 0.4733], ["O", 0.6368, 0.1272, 0.4344]]}, "structure_after_r2scan": {"lattice_angstrom": [[10.99, 0.0, 0.0], [0.0, 10.99, 0.0], [0.0, 0.0, 31.931]], "sites_fractional": [["Si", 0.9673, 0.9823, 0.435], ["Si", 0.2872, 0.2983, 0.4272], ["Si", 0.0235, 0.5207, 0.4324], ["Si", 0.237, 0.7178, 0.4331], ["Si", 0.5255, 0.0157, 0.4244], ["Si", 0.7324, 0.2215, 0.4336], ["Si", 0.4475, 0.4583, 0.4311], ["Si", 0.7629, 0.773, 0.4324], ["Ge", 0.1246, 0.3782, 0.3865], ["Si", 0.3745, 0.1315, 0.3896], ["Ge", 0.1226, 0.873, 0.3926], ["Si", 0.3743, 0.6176, 0.3856], ["Ge", 0.6212, 0.3736, 0.3912], ["Si", 0.876, 0.1252, 0.3865], ["Ge", 0.6269, 0.8687, 0.384], ["Si", 0.8771, 0.6293, 0.3916], ["Si", 0.0002, 0.249, 0.3446], ["Ge", 0.2488, 0.0011, 0.347], ["Si", 0.9992, 0.7496, 0.3464], ["Ge", 0.2496, 0.5009, 0.3417], ["Si", 0.5004, 0.2495, 0.345], ["Ge", 0.7518, 0.0017, 0.3428], ["Si", 0.4969, 0.7454, 0.3439], ["Ge", 0.7514, 0.5024, 0.3472], ["Si", 0.1236, 0.1264, 0.3012], ["Si", 0.3764, 0.3736, 0.3012], ["Si", 0.1236, 0.6264, 0.3012], ["Si", 0.3764, 0.8736, 0.3012], ["Si", 0.6236, 0.1264, 0.3012], ["Si", 0.8764, 0.3736, 0.3012], ["Si", 0.6236, 0.6264, 0.3012], ["Si", 0.8764, 0.8736, 0.3012], ["Si", 0.9986, 0.0014, 0.2591], ["Si", 0.2514, 0.2486, 0.2591], ["Si", 0.9986, 0.5014, 0.2591], ["Si", 0.2514, 0.7486, 0.2591], ["Si", 0.4986, 0.0014, 0.2591], ["Si", 0.7514, 0.2486, 0.2591], ["Si", 0.4986, 0.5014, 0.2591], ["Si", 0.7514, 0.7486, 0.2591], ["Ge", 0.1236, 0.3736, 0.2161], ["Si", 0.3764, 0.1264, 0.2161], ["Ge", 0.1236, 0.8736, 0.2161], ["Si", 0.3764, 0.6264, 0.2161], ["Ge", 0.6236, 0.3736, 0.2161], ["Si", 0.8764, 0.1264, 0.2161], ["Ge", 0.6236, 0.8736, 0.2161], ["Si", 0.8764, 0.6264, 0.2161], ["Si", 0.9986, 0.2486, 0.1721], ["Ge", 0.2514, 0.0014, 0.1721], ["Si", 0.9986, 0.7486, 0.1721], ["Ge", 0.2514, 0.5014, 0.1721], ["Si", 0.4986, 0.2486, 0.1721], ["Ge", 0.7514, 0.0014, 0.1721], ["Si", 0.4986, 0.7486, 0.1721], ["Ge", 0.7514, 0.5014, 0.1721], ["Si", 0.1236, 0.1264, 0.1291], ["Si", 0.3764, 0.3736, 0.1291], ["Si", 0.1236, 0.6264, 0.1291], ["Si", 0.3764, 0.8736, 0.1291], ["Si", 0.6236, 0.1264, 0.1291], ["Si", 0.8764, 0.3736, 0.1291], ["Si", 0.6236, 0.6264, 0.1291], ["Si", 0.8764, 0.8736, 0.1291], ["Si", 0.0031, 0.9998, 0.0856], ["Si", 0.2489, 0.247, 0.0855], ["Si", 0.0025, 0.4967, 0.0889], ["Si", 0.2464, 0.752, 0.0872], ["Si", 0.5005, 0.0088, 0.087], ["Si", 0.7461, 0.2444, 0.084], ["Si", 0.4985, 0.5008, 0.0875], ["Si", 0.7537, 0.7473, 0.0887], ["Ge", 0.1121, 0.3664, 0.0429], ["Si", 0.3792, 0.1315, 0.0411], ["Ge", 0.1226, 0.8704, 0.0396], ["Si", 0.3786, 0.6326, 0.0473], ["Ge", 0.6102, 0.3739, 0.0405], ["Si", 0.8746, 0.1147, 0.0417], ["Ge", 0.6256, 0.8736, 0.0487], ["Si", 0.886, 0.6269, 0.0482], ["Si", 0.9654, 0.262, 0.9994], ["Ge", 0.2994, 0.9596, 0.0015], ["Si", 0.9958, 0.738, 0.9986], ["Ge", 0.2414, 0.5126, 0.0078], ["Si", 0.4573, 0.2891, 0.9953], ["Ge", 0.7739, 0.953, 0.9991], ["Si", 0.5078, 0.7503, 0.0057], ["Ge", 0.77, 0.4915, 0.0056], ["O", 0.0248, 0.9379, 0.7556], ["Si", 0.8906, 0.1704, 0.6739], ["O", 0.1785, 0.0512, 0.6206], ["Si", 0.02, 0.7509, 0.6136], ["N", 0.3967, 0.2109, 0.6943], ["Si", 0.1649, 0.968, 0.9182], ["O", 0.6437, 0.1357, 0.7398], ["Sm", 0.6981, 0.235, 0.552], ["O", 0.6378, 0.6418, 0.7441], ["O", 0.1648, 0.0753, 0.8836], ["O", 0.7605, 0.443, 0.6213], ["Si", 0.7718, 0.144, 0.8587], ["Sm", 0.3413, 0.8927, 0.6148], ["O", 0.5753, 0.1231, 0.5188], ["Si", 0.4751, 0.4542, 0.5273], ["Sm", 0.644, 0.4019, 0.8599], ["Si", 0.4087, 0.9473, 0.7824], ["O", 0.1744, 0.0939, 0.7074], ["N", 0.3578, 0.4019, 0.976], ["Sm", 0.094, 0.904, 0.6882], ["O", 0.7057, 0.2067, 0.9021], ["O", 0.4168, 0.686, 0.6461], ["Sm", 0.1282, 0.3093, 0.6885], ["O", 0.1295, 0.6203, 0.444], ["Sm", 0.9568, 0.4298, 0.6034], ["Sm", 0.2238, 0.6119, 0.6655], ["O", 0.8, 0.5071, 0.7826], ["Sm", 0.584, 0.5837, 0.6078], ["Si", 0.5988, 0.9015, 0.5794], ["O", 0.2022, 0.8467, 0.8904], ["O", 0.4117, 0.8485, 0.9845], ["O", 0.3572, 0.9408, 0.833], ["Si", 0.4716, 0.0247, 0.5138], ["O", 0.7178, 0.4171, 0.7002], ["N", 0.4725, 0.9081, 0.5489], ["O", 0.9073, 0.7286, 0.7553], ["O", 0.1503, 0.2323, 0.829], ["O", 0.6903, 0.6888, 0.6619], ["O", 0.0238, 0.2011, 0.9594], ["N", 0.1127, 0.6413, 0.9756], ["Si", 0.7331, 0.7128, 0.9506], ["N", 0.6137, 0.6719, 0.9797], ["Sm", 0.8248, 0.6035, 0.7045], ["N", 0.5406, 0.3441, 0.6398], ["O", 0.7943, 0.9519, 0.7719], ["O", 0.5862, 0.414, 0.7808], ["O", 0.2701, 0.0113, 0.9503], ["Sm", 0.0558, 0.2581, 0.8946], ["Si", 0.1088, 0.584, 0.9264], ["Si", 0.2868, 0.2293, 0.5189], ["O", 0.348, 0.3494, 0.8189], ["O", 0.3979, 0.1059, 0.6029], ["Sm", 0.7633, 0.2948, 0.7566], ["O", 0.5629, 0.9562, 0.7888], ["Si", 0.3237, 0.086, 0.714], ["O", 0.2688, 0.2954, 0.9045], ["Sm", 0.0098, 0.6309, 0.8172], ["O", 0.9152, 0.1663, 0.8541], ["Si", 0.6651, 0.9958, 0.7522], ["O", 0.9975, 0.6232, 0.5903], ["O", 0.4081, 0.7438, 0.8689], ["N", 0.7478, 0.2062, 0.6554], ["Sm", 0.7806, 0.8654, 0.6389], ["O", 0.6807, 0.7273, 0.4699], ["O", 0.3478, 0.5738, 0.766], ["O", 0.4906, 0.9491, 0.4686], ["O", 0.0087, 0.0584, 0.4749], ["Sm", 0.9949, 0.0759, 0.5895], ["O", 0.9421, 0.831, 0.8251], ["O", 0.5138, 0.0611, 0.8953], ["O", 0.3815, 0.3369, 0.5316], ["O", 0.8075, 0.5697, 0.949], ["Si", 0.2878, 0.8136, 0.8512], ["O", 0.597, 0.5909, 0.8283], ["N", 0.4791, 0.5101, 0.4783], ["O", 0.3464, 0.0997, 0.5058], ["Si", 0.69, 0.3503, 0.6551], ["O", 0.6838, 0.0232, 0.9562], ["Sm", 0.3376, 0.1533, 0.8573], ["N", 0.1802, 0.2016, 0.5558], ["O", 0.6051, 0.4153, 0.5479], ["O", 0.0377, 0.9377, 0.9388], ["Si", 0.9028, 0.5318, 0.9097], ["O", 0.5535, 0.905, 0.63], ["Si", 0.282, 0.7109, 0.7652], ["Sm", 0.5211, 0.7659, 0.7004], ["Si", 0.6069, 0.1221, 0.9291], ["Si", 0.6545, 0.5502, 0.7829], ["O", 0.4429, 0.5784, 0.5545], ["Si", 0.2618, 0.1624, 0.6001], ["Sm", 0.5819, 0.8688, 0.8664], ["O", 0.7024, 0.2288, 0.8242], ["O", 0.1437, 0.4742, 0.8302], ["Sm", 0.4987, 0.7256, 0.5015], ["N", 0.8543, 0.8047, 0.9755], ["O", 0.2745, 0.2923, 0.6272], ["O", 0.5286, 0.2218, 0.9564], ["O", 0.8592, 0.3618, 0.989], ["N", 0.1841, 0.3353, 0.7555], ["N", 0.9379, 0.2164, 0.7224], ["N", 0.9978, 0.6494, 0.8937], ["Si", 0.3385, 0.4128, 0.9227], ["O", 0.918, 0.0235, 0.662], ["O", 0.0494, 0.4832, 0.6642], ["Sm", 0.4022, 0.3685, 0.7484], ["O", 0.9506, 0.8692, 0.5924], ["O", 0.706, 0.0062, 0.5835], ["O", 0.8345, 0.453, 0.8755], ["O", 0.9872, 0.2348, 0.639], ["O", 0.9439, 0.7501, 0.6613], ["O", 0.7867, 0.2492, 0.4793], ["O", 0.3389, 0.4394, 0.6821], ["Sm", 0.371, 0.5615, 0.839], ["Sm", 0.9979, 0.2556, 0.4948], ["N", 0.164, 0.7838, 0.6294], ["N", 0.2163, 0.7249, 0.8149], ["Sm", 0.5595, 0.0987, 0.6617], ["O", 0.6544, 0.7635, 0.576], ["O", 0.2474, 0.5359, 0.9127], ["O", 0.7471, 1.0, 0.8622], ["O", 0.6509, 0.9292, 0.7064], ["O", 0.8641, 0.8788, 0.4448], ["O", 0.22, 0.2731, 0.4743], ["O", 0.4595, 0.4375, 0.8941], ["O", 0.3694, 0.9683, 0.6852], ["O", 0.9085, 0.2499, 0.5572], ["O", 0.023, 0.4531, 0.9283], ["Sm", 0.8986, 0.87, 0.8934], ["Si", 0.1985, 0.3564, 0.8066], ["Sm", 0.0772, 0.1336, 0.7708], ["N", 0.3447, 0.0783, 0.7669], ["Si", 0.9133, 0.8627, 0.7764], ["O", 0.1874, 0.7179, 0.7249], ["O", 0.3164, 0.7576, 0.4718], ["N", 0.7206, 0.7653, 0.9022], ["Si", 0.3979, 0.323, 0.657], ["N", 0.3928, 0.8139, 0.7592], ["O", 0.9813, 0.4457, 0.4724], ["O", 0.6312, 0.1149, 0.4342]]}, "definitions": "The barrier for holes is the channel's valence edge less the insulator's, and that for electrons is the insulator's conduction edge less the channel's. By our own rule, the glass's valence edge passes over one filled level for every 20 anions, which in oxides usually puts it 0.2 to 0.7 eV under the highest, and with nitrogen can put it further. Its conduction edge passes over up to as many empty levels that are spread over fewer than ten atoms.", "run_times": ["r²SCAN and HSE06 on the channel's crystal in our DFT code (8 atoms): 120 s on 16 vCPUs (Intel Xeon).", "melt, quench and vibrations of the glass with PET-MAD, 6 runs (109 atoms): 1,698 to 2,359 s each on 4 vCPUs (AMD EPYC).", "r²SCAN relaxation of the glass in our DFT code, 6 runs (109 atoms): 157 to 579 s each on 16 vCPUs (AMD EPYC, Intel Xeon).", "levels of the glass in our DFT code, once with HSE06 and twice with dielectric-dependent PBE0, 6 runs (109 atoms): 177 to 545 s each on 16 vCPUs (AMD EPYC, Intel Xeon).", "melt and quench of the insulator on the channel with PET-MAD, 10 runs (227 atoms): 694 to 3,083 s each on 16 vCPUs (AMD EPYC, Intel Xeon).", "r²SCAN relaxation of the stack in our DFT code, 10 runs (227 atoms): 159 to 442 s each on 16 vCPUs (AMD EPYC, Intel Xeon)."]}